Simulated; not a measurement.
{"formula": "LaYGaAl", "space_group": "Amm2", "property": "Bader charges", "method": {"name": "r²SCAN, with Bader's analysis of the density", "program": "our DFT code", "known_error": "In our tests on over 100 crystals, our DFT code's and VASP's mean charges of an element differed by 0.01 e in the median, and by about 0.3 e at most, in perchlorates, where our DFT code's match a calculation with all the electrons."}, "notes": ["A Bader charge is not an oxidation state: in a salt it's usually smaller, and in an alloy it also counts how the atoms share the space.", "Our own script averages the atoms' charges, and gives any maximum of the density on a bond between two like atoms of a non-metal or metalloid to those atoms.", "Electrons between the atoms, as in an electride, count as an atom's unless the density has a maximum there."], "caution": "The crystal's structure or ground state is in some doubt; see the notes after the results.", "structure": {"cell": {"a": 4.211, "b": 4.508, "c": 11.361}, "sites": [["La", "2a", 0, 0, 0], ["Y", "2b", 0.5, 0, 0.2766], ["Ga", "2b", 0.5, 0, 0.5751], ["Al", "2a", 0, 0, 0.7116]], "relaxed_in": "r²SCAN", "starting_structure": "a calculated one from the Alexandria database"}, "values": {"mean_charges_e": {"La": 1.26, "Y": 1.5, "Ga": -1.98, "Al": -0.78}, "mean_basin_volumes_Å3": {"La": 26.2, "Y": 20.0, "Ga": 33.2, "Al": 28.6}}, "ground_state": {"method": "r²SCAN", "program": "our DFT code", "energy_above_hull_meV_per_atom": 41, "magnetic_order": "ferromagnetic", "kind_of_order_is_decided_in_this_method": false}, "notes_on_the_results": {"notes": ["The remaining notes are on the crystal's structure and ground state.", "The magnetic order is undecided, since the lowest states are too close to rank with confidence. DFT often gives a metal weak moments that the real one lacks, so this one's may not be real."]}, "run_times": {"this_property": ["Our DFT code, r²SCAN single point with Bader charges (4 atoms, 1,944 k-points, spin-polarised): 68 s on 16 vCPUs (Intel Xeon)."]}}